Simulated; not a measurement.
{"what": "Modifying a surface, as before an etch: added HBr, on bare bixbyite Y₂O₃(111)", "coverage": "18 HBr molecules in the cell, which is 9.3 per nm², or 18 for each (1×1) cell of the unreconstructed face", "series": "The coverage changes, through 1, 3, 6, 9, 12 and 18 in the cell.", "method": "Plane-wave PAW DFT in our DFT code, with a smooth cutoff centred on 570 eV, a Γ-centred 2×2 mesh, a dipole correction, and Gaussian smearing of 0.02 eV, extrapolated to zero. Slabs and gases were relaxed in r²SCAN+rVV10. RPBE, rev-vdW-DF2 and HSE06 are single points on the r²SCAN+rVV10 structures and lattice, and of those only rev-vdW-DF2 has dispersion. The cell keeps the untreated lattice, so a modified layer can be strained. Energies have no zero-point, thermal or spin–orbit terms, and none is a barrier. Each slab's energy had a search for lower electronic states, spin-polarised ones included (a lighter one in HSE06). Each gas is the lowest of a few shapes, in each functional's own lowest spin, which needn't be the measured ground state.", "starting_surface": "Y₄₈O₇₂, over 194.0 Å². The slab was cut from the bulk crystal, with 3 trilayers, of which the lowest is held. Its back is bare and relaxed.", "search": "Basin hopping with short anneals, on the learned potentials PET-MAD-XS and PET-MAD-S (1.6), which have no spin, tried 10,891 structures, with the added atoms on the surface, in its bonds and beneath it. From the lowest, 200 more were tried on another learned potential. The lowest structures at a neighbouring coverage (after a further search) and with other added elements were also tried here, first on a learned potential. The structure shown was missed by this coverage's own search, and found by a further search from a neighbouring coverage's lowest. The surface's own atoms could move, but none was added or lost. A structure didn't count if a molecule had come off (but for a hydride that hydrogen bonds hold), if two like added atoms had bonded, if one lay among the held atoms, or if it stood over 6 Å above the starting top. As that limit had refused lower structures here, a last search of 4,173 more, and then on the other potential, allowed 9 Å. DFT calculated 33 of them and relaxed 31, with PET-MAD-S choosing the optimiser's steps. The lowest in this cell needn't be the real surface's form, nor one that it can reach.", "known_errors": "This surface's values haven't been checked against measurements. On elemental metals, r²SCAN+rVV10 overbound 14 measured adatoms by a mean 12% of their bonds (0.41 eV), and RPBE erred by 5%. Against nine measured enthalpies of reactions among main-group gases, the bare electronic energies were off by a mean 2% (0.16 eV) in r²SCAN+rVV10, 8% in RPBE, 5% in rev-vdW-DF2 and 2% in HSE06. Against four of tungsten's fluorides, which also lack spin–orbit coupling, r²SCAN+rVV10 overbound by a mean 7% (0.9 eV). Removal energies haven't been checked against measurements, and aren't etch rates. They can jump by several eV between coverages, with how well the hole heals. Of about 1,600 whose remaining atoms another calculation also reached, a fifth were over 10% lower with the rest in its lowest known form. RPBE's removal energies can be far below the others'. In one test each on Si, TiN and HfO₂, relaxing the slabs in RPBE at its own volume raised them by 1, 5 and 19% (up to 0.65 eV), which closed under a fifth of that difference. A second search, twice as hard and from another seed, ended over 0.05 eV a cell above or below the first in 3 of 78 plain overlayers, and in 33 of 76 rebuilt layers. Those 33 differed by a median 3% of the mean reaction energy (0.04 eV), and four by over 10%. On the same structures and one k-point, VASP differed from our DFT code by a mean 0.7% in both 173 reaction energies (0.01 eV) and 100 removal energies (0.03 eV). Lower structures can still have been missed. A rebuilt layer's shift of levels depends on the structure that its search ended in, which all the methods share. In 76 such layers a second search moved it by a mean 22% (0.24 eV) in r²SCAN+rVV10, and by up to 2 eV, with a change of sign. It moved 78 plain overlayers' shifts by a mean 4%, and seven of those by 0.05 to 0.5 eV.", "lowest_structure_in_r²SCAN+rVV10": "Back bonds broken in the cell: 21. Added atoms that lie beneath a neighbour, other than H on N, O or a halogen: 3. Atoms other than H, N, O, S and halogens that lie over 1.2 Å from the starting places that they best match: 2 Y (up to 4.7 Å; 2 lifted by over 1.5 Å, and at most 4.2). Still whole: 0 of the 18 HBr. New bonds among the surface's own atoms: 8 Y–O. Formed, and still on the surface: 3 H₂O (2 bonded to an atom of the surface) and 1 H₃O⁺.", "reaction_energies_eV (negative is downhill)": [{"reaction": "HBr(g) → HBr(surface, split or whole)", "mean_from_the_starting_surface": {"r²SCAN+rVV10": -1.76, "RPBE": -1.03, "rev-vdW-DF2": -1.53, "HSE06": -1.48}, "methods_on_its_sign": "they agree", "mean_from_12_to_18_in_the_cell": {"r²SCAN+rVV10": -0.76, "RPBE": -0.29, "rev-vdW-DF2": -0.65, "HSE06": -0.57}}], "taking_off_an_atom": {"about": "The energy to take one atom of the surface into the gas, alone or with ligands from within 5 Å. PET-MAD-S ranked up to 12 unlike atoms that have enough within that reach, mostly with only their own and the nearest others, and DFT relaxed what the easiest of those left behind. That had no further search, so each value is an upper bound on its reaction's energy in this cell. A lone atom was taken from a modified site. Bonds and moves are net changes, since a like atom can drop into the hole. Only these products were tried.", "from_this_surface": [{"leaves_as": "YBr₃(g)", "its_unpaired_electrons_in_r²SCAN+rVV10": 0, "energy_eV": {"r²SCAN+rVV10": 2.96, "RPBE": 1.09, "rev-vdW-DF2": 2.72, "HSE06": 2.01}, "methods_on_the_sign": "they agree", "bonds_cut": {"Y–O": 3, "Y–Br": 1}, "net_bonds_gained_by_the_rest": {"Y–O": 2}, "its_ligands": "It had 3 of its 3 ligands, but by the net change it left 1 of those behind, and took 1 from other atoms.", "atoms_tried": 2, "largest_move_of_the_rest_Å": 5.02}, {"leaves_as": "H₂O(g)", "its_unpaired_electrons_in_r²SCAN+rVV10": 0, "energy_eV": {"r²SCAN+rVV10": 0.76, "RPBE": 0.21, "rev-vdW-DF2": 0.67, "HSE06": 0.53}, "methods_on_the_sign": "they agree", "its_ligands": "It had 2 of its 2 ligands already.", "atoms_tried": 4, "largest_move_of_the_rest_Å": 1.54}]}, "the_modified_layer": {"about": "All in r²SCAN+rVV10, as means over each group. For the surface's own atoms, two numbers are the values before and after the modification. Bonds are judged by distance. A back bond joins two of the starting surface's atoms, other than H and terminal groups, and counts as broken once it's 25% longer or another atom has gone into it. ICOHP (more negative for a stronger covalent bond, and not a bond energy) and the bond order ICOBI come from our DFT code's own, still provisional projection, and compare only between bonds of the same elements. Bader's charges are left out where their basins are in doubt. Löwdin's depend on the projection, and show only trends. An H on an anion can lie near enough to Y to count as bonded to it, here and in the removals, which is only a contact.", "added_atoms": [{"atoms": "7 Br, bonded to 3 Y", "height_over_those_Å": 1.99, "Bader_charge_e": -0.73, "Löwdin_charge_e": -0.27, "Br–Y": {"length_Å": 2.954, "range_Å": [2.81, 3.08], "ICOHP_eV": -2.26, "ICOBI": 0.35}}, {"atoms": "4 Br, bonded to 1 Y", "height_over_those_Å": 1.01, "Bader_charge_e": -0.69, "Löwdin_charge_e": -0.39, "Br–Y": {"length_Å": 2.696, "range_Å": [2.62, 2.73], "ICOHP_eV": -3.91, "ICOBI": 0.76}}, {"atoms": "3 Br, bonded to 2 Y", "height_over_those_Å": 1.3, "Bader_charge_e": -0.73, "Löwdin_charge_e": -0.33, "Br–Y": {"length_Å": 2.868, "range_Å": [2.8, 3.01], "ICOHP_eV": -2.78, "ICOBI": 0.44}}, {"atoms": "2 Br, bonded to 3 Y, with at least one of those over 0.6 Å above it", "height_over_those_Å": 0.68, "Bader_charge_e": -0.75, "Löwdin_charge_e": -0.3, "Br–Y": {"length_Å": 2.958, "range_Å": [2.87, 3.02], "ICOHP_eV": -2.28, "ICOBI": 0.35}}, {"atoms": "1 Br, held by hydrogen bonds alone", "Bader_charge_e": -0.68, "Löwdin_charge_e": -0.51}, {"atoms": "1 Br, bonded to 2 Y, with at least one of those over 0.6 Å above it", "height_over_those_Å": 0.38, "Bader_charge_e": -0.76, "Löwdin_charge_e": -0.43, "Br–Y": {"length_Å": 2.931, "range_Å": [2.87, 2.99], "ICOHP_eV": -2.51, "ICOBI": 0.39}}, {"atoms": "18 H, bonded to 1 O", "height_over_those_Å": 0.41, "Bader_charge_e": 0.61, "Löwdin_charge_e": 0.39, "H–O": {"length_Å": 0.983, "range_Å": [0.96, 1.04], "ICOHP_eV": -8.87, "ICOBI": 0.73}}], "lowest_and_highest_added_atom_over_the_starting_top_Å": [-2.46, 5.93], "mean_distance_to_the_nearest_like_added_atom_Å": {"H": 2.14, "Br": 3.66}, "the_surface's_atoms": [{"atoms": "9 O, bonded to 1 H of the added atoms", "rise_Å": 0.22, "Bader_charge_e": [-1.46, -1.39], "change_of_Löwdin_charge_e": 0.02, "back_bonds_an_atom": {"before": 3.4, "kept": 2.9, "broken": 0.6}, "kept_back_bonds": {"to": "Y", "length_Å": [2.253, 2.338], "ICOHP_eV": [-3.92, -3.0], "ICOBI": [0.532, 0.366]}}, {"atoms": "3 lifted O, bonded to 2 H of the added atoms", "rise_Å": 4.37, "Bader_charge_e": [-1.46, -1.26], "change_of_Löwdin_charge_e": 0.1, "back_bonds_an_atom": {"before": 3.3, "kept": 0.7, "broken": 2.7}, "kept_back_bonds": {"to": "Y", "length_Å": [2.243, 2.349], "ICOHP_eV": [-3.95, -2.95], "ICOBI": [0.524, 0.349]}}, {"atoms": "1 lifted O, bonded to 3 H of the added atoms", "rise_Å": 4.12, "Bader_charge_e": [-1.48, -1.19], "change_of_Löwdin_charge_e": 0.29, "back_bonds_an_atom": {"before": 3.0, "kept": 0.0, "broken": 3.0}}, {"atoms": "3 Y, bonded to 1 Br of the added atoms", "rise_Å": -0.04, "Bader_charge_e": [2.2, 2.21], "change_of_Löwdin_charge_e": -0.03, "back_bonds_an_atom": {"before": 5.7, "kept": 5.3, "broken": 0.3}, "kept_back_bonds": {"to": "O", "length_Å": [2.271, 2.278], "ICOHP_eV": [-3.7, -3.55], "ICOBI": [0.491, 0.456]}}, {"atoms": "6 Y, bonded to 2 Br of the added atoms", "rise_Å": 0.0, "Bader_charge_e": [2.19, 2.19], "change_of_Löwdin_charge_e": -0.08, "back_bonds_an_atom": {"before": 5.3, "kept": 4.2, "broken": 1.2, "new": {"O": 0.5}}, "kept_back_bonds": {"to": "O", "length_Å": [2.265, 2.295], "ICOHP_eV": [-3.76, -3.37], "ICOBI": [0.514, 0.443]}}, {"atoms": "5 Y, bonded to 3 Br of the added atoms", "rise_Å": -0.02, "Bader_charge_e": [2.19, 2.16], "change_of_Löwdin_charge_e": -0.17, "back_bonds_an_atom": {"before": 5.0, "kept": 3.8, "broken": 1.2, "new": {"O": 0.2}}, "kept_back_bonds": {"to": "O", "length_Å": [2.252, 2.242], "ICOHP_eV": [-3.86, -3.76], "ICOBI": [0.534, 0.508]}}, {"atoms": "1 lifted Y, bonded to 3 Br of the added atoms", "rise_Å": 3.92, "Bader_charge_e": [2.18, 2.21], "change_of_Löwdin_charge_e": -0.06, "back_bonds_an_atom": {"before": 5.0, "kept": 3.0, "broken": 2.0}, "kept_back_bonds": {"to": "O", "length_Å": [2.223, 2.337], "ICOHP_eV": [-4.16, -3.1], "ICOBI": [0.564, 0.381]}}, {"atoms": "1 lifted Y, bonded to 6 Br of the added atoms", "rise_Å": 4.18, "Bader_charge_e": [2.17, 2.08], "change_of_Löwdin_charge_e": -0.31, "back_bonds_an_atom": {"before": 5.0, "kept": 0.0, "broken": 5.0}}], "broken_back_bonds_in_the_cell": 21, "held_by_hydrogen_bonds_alone": {"H₂O": 1, "H₃O⁺": 1, "Br⁻": 1}}, "levels_eV": {"about": "The edges are the highest filled and lowest empty levels on the mesh, from the vacuum over the top face. The whole slab's are often states of its untreated back, so the upper half's take only levels with a third or more of their weight above about the starting slab's middle, and can jump by 1 eV or more as a level crosses that share. They are a thin slab's, which may be surface states, and aren't the bulk's ionisation energy or electron affinity.", "edges": {"r²SCAN+rVV10": {"before": {"whole_slab": [-5.7, -2.19], "upper_half": [-5.7, -2.19]}, "after": {"whole_slab": [-6.77, -3.69], "upper_half": [-6.77, -2.98]}}, "HSE06": {"before": {"whole_slab": [-6.37, -1.99], "upper_half": [-6.37, -1.99]}, "after": {"whole_slab": [-7.26, -3.55], "upper_half": [-7.26, -2.51]}}}, "rise_of_the_vacuum_level_over_the_held_atoms'_potential": {"r²SCAN+rVV10": 1.52, "RPBE": 1.52, "rev-vdW-DF2": 1.35, "HSE06": 1.58}}, "other_structures": {"others_that_r²SCAN+rVV10_relaxed_to_within_0.01_to_0.2_eV_a_cell": 1, "some_with_other_sites_or_bonds (which needn't be the next lowest)": [{"r²SCAN+rVV10_energy_above_this_one_eV_a_cell": 0.26, "added_atoms": "18 H bonded to 1 O; 6 Br bonded to 2 Y; 4 Br bonded to 1 Y; 3 Br bonded to 3 Y; 2 Br bonded to 3 Y, with at least one of those over 0.6 Å above it; 2 Br bonded to 4 Y, with at least one of those over 0.6 Å above it; 1 Br bonded to 2 Y, with at least one of those over 0.6 Å above it. Broken bonds of the surface's own: 22. New ones: 10."}, {"r²SCAN+rVV10_energy_above_this_one_eV_a_cell": 1.28, "added_atoms": "18 H bonded to 1 O; 6 Br bonded to 1 Y; 6 Br bonded to 3 Y; 3 Br bonded to 2 Y; 2 Br bonded to 3 Y, with at least one of those over 0.6 Å above it; 1 Br bonded to 4 Y, with at least one of those over 0.6 Å above it. Broken bonds of the surface's own: 17. New ones: 7."}, {"r²SCAN+rVV10_energy_above_this_one_eV_a_cell": 1.28, "added_atoms": "16 H bonded to 1 O; 7 Br bonded to 3 Y; 4 Br bonded to 1 Y; 2 Br bonded to 1 H; 2 Br bonded to 2 Y; 1 Br bonded to 2 Y, with at least one of those over 0.6 Å above it; 1 Br bonded to 3 Y, with at least one of those over 0.6 Å above it; 1 Br bonded to 4 Y, with at least one of those over 0.6 Å above it; 1 H bonded to 1 Br; 1 H bonded to 1 Br and 1 O. Broken bonds of the surface's own: 18. New ones: 8."}]}, "structure": {"about": "Relaxed in r²SCAN+rVV10, in Cartesian Å, and without its 40 deepest atoms.", "cell": [[14.966, 0.0, 0.0], [-7.483, 12.961, 0.0], [0.0, 0.0, 28.0]], "added": ["H -0.11 0.80 15.96", "H 13.30 0.80 15.69", "Br 1.69 7.57 14.78", "Br -2.21 7.55 14.13", "Br 2.19 1.11 14.11", "Br -0.23 4.05 14.07", "H 3.53 7.27 14.03", "H 4.70 8.25 13.42", "H -4.81 11.94 13.32", "Br 11.95 1.13 13.05", "Br 4.69 10.20 12.97", "H 4.61 6.69 12.93", "H 6.54 11.51 12.85", "H -4.65 10.44 12.84", "H 8.12 11.62 12.77", "Br 2.22 5.78 11.42", "Br 5.70 5.50 11.13", "H 11.42 2.13 11.13", "H 5.43 11.45 11.09", "H -5.39 11.84 11.08", "Br 0.04 8.77 11.07", "Br 7.60 2.09 11.07", "Br 1.93 11.84 11.07", "Br 9.49 5.45 11.02", "Br 7.42 8.88 11.01", "Br -3.75 8.71 11.00", "H 3.90 9.11 10.99", "Br -2.04 11.90 10.93", "Br -1.68 5.27 10.86", "Br 3.30 2.18 10.67", "H 0.56 2.23 10.62", "H 1.18 7.09 9.26", "H 3.17 4.09 9.08", "Br 0.81 3.91 8.61", "H 1.46 1.77 8.24", "H -0.53 6.61 7.58"], "others": ["O 14.17 0.76 15.28", "O 4.51 7.27 13.71", "Y -0.31 1.44 13.06", "Y -0.07 6.61 12.96", "O -5.18 11.24 12.74", "O 7.28 12.11 12.61", "O -0.22 1.68 10.77", "O 5.58 11.77 10.18", "O 11.33 2.15 10.15", "O -5.63 11.95 10.13", "O 3.78 8.86 10.05", "Y 7.38 12.80 9.33", "Y 11.27 0.03 9.30", "Y -5.62 9.81 9.17", "Y 5.68 3.20 9.14", "Y 3.89 6.72 9.13", "Y 9.44 3.21 9.08", "Y 7.57 6.50 9.06", "Y 7.45 0.01 9.01", "Y 1.95 9.76 8.98", "Y -3.66 6.48 8.96", "Y -1.86 9.76 8.94", "Y 12.99 3.12 8.94", "Y -3.80 12.95 8.86", "Y 5.55 9.79 8.81", "O 7.52 4.32 8.64", "O 5.57 1.10 8.58", "O 1.76 7.47 8.58", "O 5.77 7.61 8.55", "O 3.86 4.52 8.53", "O 0.09 10.82 8.52", "O 11.25 4.31 8.50", "O -2.01 7.73 8.39", "O 9.44 0.94 8.38", "O 9.42 7.73 8.36", "O -3.86 10.71 8.29", "O 3.66 11.07 8.24", "O 13.12 0.94 8.19", "O 7.54 10.83 8.14", "O 1.57 0.82 8.00", "O 5.65 3.28 6.94", "O 9.31 3.27 6.90", "O 7.49 6.39 6.88", "O 3.83 6.73 6.82", "O 7.25 0.03 6.74", "O -1.88 3.45 6.70", "O 1.93 9.50 6.70", "O 11.29 6.29 6.69", "O -0.29 6.48 6.64", "O -3.55 12.95 6.62", "O -1.74 9.94 6.62", "O 5.42 9.55 6.60", "Y 1.83 7.29 6.21", "Y 0.24 10.92 6.19", "Y 7.49 4.30 6.17", "Y 3.95 4.51 6.17", "Y -2.19 7.80 6.16", "Y 9.11 1.19 6.12", "Y 9.37 7.28 6.10", "Y -3.70 10.81 5.99", "Y 3.68 10.79 5.99", "Y 11.04 4.20 5.94", "Y 5.61 1.33 5.94", "Y 5.82 7.45 5.93", "Y 0.01 4.30 5.93", "Y 13.13 1.37 5.87", "Y 7.18 10.66 5.82", "Y 2.13 0.88 5.72", "O 5.52 12.16 5.46", "O -5.82 11.66 5.45", "O 0.29 2.09 5.44", "O 1.96 5.15 5.35", "O -4.08 8.73 5.32", "O 2.05 12.12 5.32", "O 11.08 1.87 5.23", "O 7.80 8.63 5.21", "O 3.57 2.50 5.20", "O 5.62 5.31 4.99", "O 7.52 2.27 4.98", "O 9.23 5.37 4.96"]}, "run_times": ["r²SCAN+rVV10 relaxation of the starting surface in our DFT code, with other functionals' single points (120 atoms): 1,367 s on 16 vCPUs (Intel Xeon).", "r²SCAN+rVV10 relaxations of a gas in our DFT code, with other functionals' single points, 3 runs (2 to 4 atoms): 116 to 800 s each on 8 vCPUs (AMD EPYC).", "relaxations with the treatment undone, on the learned potential PET-MAD-S (1.6): 77 s on 16 vCPUs (AMD EPYC 9755).", "HSE06 single points in our DFT code, from r²SCAN+rVV10's states (120 atoms): 60 s on one H200.", "basin hopping on the learned potentials PET-MAD-XS and PET-MAD-S (1.6), 6 runs (156 atoms): 4,728 to 12,209 s each on 16 vCPUs (AMD EPYC, Intel Xeon).", "random changes to structures, with no calculation, 2 runs: 8 to 10 s each on 4 vCPUs (Intel Xeon).", "relaxations with a learned potential, and not DFT, 6 runs (156 atoms): 1 to 26 s each on one shared H100.", "r²SCAN+rVV10 relaxations of a coverage's candidates in our DFT code, with other functionals' single points, 4 runs (156 atoms): 3,318 to 9,325 s each on 16 vCPUs (AMD EPYC, AMD EPYC 9755, Intel Xeon 6975P-C).", "r²SCAN+rVV10 relaxations of the surfaces that products leave behind, in our DFT code, with other functionals' single points (152 atoms): 7,124 s on 16 vCPUs (AMD EPYC 9755).", "HSE06 single points in our DFT code, from r²SCAN+rVV10's states (156 atoms): 194 s on one H100."]}